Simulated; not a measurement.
{"formula": "NiPt5", "space_group": "C2/m", "property": "band gap", "method": {"name": "HSE06, without phonons or spin–orbit coupling", "program": "dft", "known_error": "In our tests HSE06 closed several narrow gaps, of up to 0.3 eV, and an optical one of 0.75 eV. A zero can also be false where the real crystal has a lower symmetry."}, "notes": ["The remaining notes are on the crystal's structure and ground state.", "r²SCAN can give a metal moments that are too large, or that the real one lacks, and can choose the wrong order."], "caution": "The crystal's structure or ground state is in some doubt; see the notes after the results.", "values": {"band_gap_eV": 0.0}, "structure": {"cell": {"a": 4.778, "b": 8.291, "c": 4.737, "beta": 109.5}, "sites": [["Ni", "2a", 0, 0, 0], ["Pt", "2d", 0, 0.5, 0.5], ["Pt", "4g", 0, 0.334, 0], ["Pt", "4h", 0, 0.1634, 0.5]], "relaxed_in": "r²SCAN", "starting_structure": "a calculated one from the Alexandria database"}, "ground_state": {"method": "r²SCAN", "program": "dft", "energy_above_hull_meV_per_atom": 21, "band_gap_eV": 0.0, "band_gap_with_spin_orbit_eV": 0.0, "magnetic_order": "ferromagnetic"}, "notes_on_the_results": {"notes": ["Neither spin has a gap at the Fermi level in HSE06.", "The remaining notes are on the crystal's structure and ground state.", "Another structure of this formula, one from Alexandria in space group Cmmm, lies 21 meV per atom below the crystal."]}, "run_times": {"this_property": ["HSE06 single point with band energies (6 atoms, 192 k-points, bands at 10 k-points, spin-polarised): 76 s on 16 vCPUs (AMD EPYC).", "HSE06 single point (6 atoms, 192 k-points, spin-polarised): 49 s on 16 vCPUs (AMD EPYC).", "Together these used 33 vCPU-minutes."]}}